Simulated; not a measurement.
{"formula": "TbBiI6", "space_group": "C2", "property": "band gap", "method": {"name": "HSE06, without phonons or spin–orbit coupling, but for the values that name the coupling", "program": "Our DFT code (and our DFT code for the ground state's spin–orbit coupling)", "known_error": "In our tests on 56 compounds of Tl, Pb or Bi, HSE06 without spin–orbit coupling missed the measured gap by 0.5 eV on average, and was usually too wide."}, "notes": ["HSE06's band edges were sought on its k-mesh, at points where the ground state's bands lie at or near their edges, and where its own levels pointed to a narrower gap. So a place that symmetry doesn't fix is usually taken from those bands, and is only rough.", "Real 4f levels can lie within the gap, and absorb light below it.", "In our tests on 16 gaps under 4 eV, HSE06 with the coupling was 0.2 eV narrower than measured on average, and it can be 1 eV narrower in an ionic crystal.", "Coordinates of k are in the reciprocal axes of the conventional cell.", "The remaining notes are on the crystal's structure and ground state.", "Tb is calculated as trivalent, with its 4f electrons held in the core, so their moment and levels are left out. Its PAW file is pslibrary's, regenerated with an added f projector that was set by agreement with VASP."], "values": {"band_gap_eV": 3.49, "gap_type": "indirect", "valence_top_at": "near k = (0.21, 0.02, 0.16)", "conduction_bottom_at": "zone-boundary point k = (0.5, 0.5, −0.5)", "least_direct_gap_eV": 3.67, "least_direct_gap_at": "near k = (0.18, 0.03, 0.42)", "band_gap_with_spin_orbit_eV": 2.47, "least_direct_gap_with_spin_orbit_eV": 2.59}, "structure": {"cell": {"a": 7.546, "b": 13.063, "c": 7.416, "beta": 109.65}, "sites": [["Tb", "2a", 0, 0, 0], ["Bi", "2a", 0, 0.3333, 0], ["I", "4c", 0.2441, 0.164, 0.2562], ["I", "4c", 0.2446, 0.9991, 0.748], ["I", "4c", 0.2487, 0.837, 0.2527]], "relaxed_in": "r²SCAN+rVV10", "starting_structure": "a calculated one from the Open Quantum Materials Database"}, "ground_state": {"method": "r²SCAN+rVV10", "program": "Our DFT code, and our DFT code for spin–orbit coupling", "energy_above_hull_meV_per_atom": 4, "band_gap_eV": 3.05, "band_gap_with_spin_orbit_eV": 2.03, "magnetic_order_without_4f_moments": "none"}, "notes_on_the_results": {"notes": ["The gap with spin–orbit coupling is HSE06's, less the 1.02 eV that the coupling takes from the gap in r²SCAN+rVV10 on this structure. That is only an estimate. The least direct gap with it is estimated in the same way. HSE06 itself wasn't run with the coupling, which the build that ran it can't add with 4f electrons in the core.", "The remaining notes are on the crystal's structure and ground state.", "The earlier builds can't add it with PAW files that hold 4f electrons in the core. The two runs' gaps are 2.03 eV with the coupling and 3.05 eV without it, and the gap that is given adds that change to the ground state's own."]}, "run_times": {"this_property": ["Our DFT code, HSE06 single point with band energies (8 atoms, 3×3×3 k-mesh, bands at 9 k-points): 2.8 min on 16 vCPUs (Intel Xeon)."]}}